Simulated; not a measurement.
{"formula": "ScAsS3", "space_group": "Pnma", "property": "point defect", "of": {"defect": "Zr on Sc's site"}, "method": {"name": "HSE06 supercell at one k-point, with the atoms held where r²SCAN+rVV10 left them after a search in PBEsol, and corrected for its size", "program": "VASP 6.6.1, with our DFT code for the band gap and the permittivities, and pydefect 0.10.1 for the correction"}, "notes": ["Charges from +1 to −1 were calculated, in a supercell of 60 atoms whose images lie 9.5 Å apart. There, at one mean-value k-point, away from Γ, VASP relaxed eleven defect structures with PBEsol, and then, with r²SCAN+rVV10, the best at each charge that the defect held. A relaxation stops, often at its first step in the second functional, once it is predicted to gain under 4 meV more in the first or 8 meV in the second, and that gain is counted. One that runs out of steps may have up to 50 meV left. The size correction (after Kumagai and Oba) uses a static permittivity of 14 to 21 by axis.", "Only the nearest neighbours are listed, so longer bonds may be left out."], "caution": "Some of these results are doubtful; see the notes after them.", "structure": {"cell": {"a": 9.532, "b": 3.614, "c": 12.889}, "sites": [["Sc", "4c", 0.1503, 0.25, 0.0364], ["As", "4c", 0.0607, 0.25, 0.639], ["S", "4c", 0.1624, 0.25, 0.478], ["S", "4c", 0.304, 0.25, 0.2062], ["S", "4c", 0.4926, 0.25, 0.6183]], "relaxed_in": "r²SCAN+rVV10", "starting_structure": "a calculated one from the Alexandria database"}, "values": {"host_band_gap_eV": 1.59, "stable_charges": [1, 0], "further_charges_may_be_stable": true, "transition_levels": [{"charges": "+1/0", "above_valence_band_eV": null, "below_conduction_band_eV": null}]}, "ground_state": {"method": "r²SCAN+rVV10", "program": "our DFT code", "energy_above_hull_meV_per_atom": 48, "magnetic_order": "none"}, "notes_on_the_results": {"notes": ["VASP then ran HSE06 on three of the defect's structures and on the perfect cell, with the atoms held. Those are the states that were stable in r²SCAN or might become so, with any other spin that lay lowest in PBEsol but that neither of the two could hold, and the hybrid hasn't tested any other charge. The valence-band top is the perfect cell's highest level, moved by r²SCAN's step from its k-point to the true top, and the gap of 1.6 eV is HSE06's by our DFT code.", "The study in r²SCAN has these doubts. At a charge of −1, but for the move of the conduction-band bottom to HSE06's, electrons are bound hardly more deeply than in the perfect crystal, if at all, and may lie on the host. So that charge isn't counted. Whether a charge more negative than +1 is stable isn't known, since that turns on an energy that this method can't give. The hybrid ran only on its structures, so a level beside a charge of −1 isn't settled here either.", "A carrier is widely spread in the hybrid. In so small a cell its exchange with itself and the size correction then make its level too deep, so that isn't settled.", "A charge of −1 isn't counted, since its last carriers are probably the band's own, which only so small a cell holds near the defect.", "As the Fermi level rises through the gap, the defect's charge seems to go from +1 to 0, then −1. (+1/0) isn't settled, and came out 1.50 eV above the valence-band top and 0.09 eV below the conduction-band bottom. (0/−1) isn't settled, and came out 1.56 eV above the valence-band top and 0.03 eV below the conduction-band bottom.", "Counting from the valence-band top, the study from r²SCAN+rVV10's energies, in the same gap, has (+1/−1) at 1.49 eV. Not all of that study's levels are settled.", "At a charge of +1, it has 6 S at 2.45 to 2.69 Å, where Sc had 6 S at 2.50 to 2.65 Å. At a charge of 0, with one unpaired electron, it has 6 S at 2.45 to 2.67 Å, where Sc had 6 S at 2.50 to 2.65 Å. At a charge of −1, it has 6 S at 2.50 to 2.71 Å, where Sc had 6 S at 2.50 to 2.65 Å.", "At a charge of 0 a carrier has a wide orbital, which in so small a cell gains up to 0.10 eV too much by exchange with itself, so it may be bound that much less.", "Where Zr has a partly filled d or f shell, its levels are less sure, since its structures and spins come from semilocal functionals, and a hybrid too can misplace such a shell. At a charge of −1 the extra electrons spread widely from each of the search's usual starting structures that settled in PBEsol, whose conduction band lies too low. So four distorted starting structures were relaxed again at a k-point where that band lies 0.75 eV higher. The lowest structure that kept those electrons localised was relaxed in r²SCAN+rVV10 at the usual k-point, and kept them there too.", "The remaining notes are on the crystal's structure and ground state.", "At its size, the gap in r²SCAN+rVV10 is typically 20 to 40% too narrow, by our tests, and can be under half the real one."], "on_the_method": {"known_error": "Twenty donors' levels were 0.13 eV from measured ones on average, but the eight deeper than 0.1 eV were 0.3 off and the worst 1.2."}}, "run_times": {"this_property": ["Our DFT code, r²SCAN single point, 2 runs (20 atoms): 14 s (20 k-points) and 29 s (84 k-points) on 4 vCPUs (AMD EPYC).", "Our DFT code, r²SCAN single point with band energies (20 atoms, 20 k-points, bands at 66 k-points): 11 s on 16 vCPUs (AMD EPYC).", "Our DFT code, r²SCAN single point with band energies, 5 runs (20 atoms): from 13 s (20 k-points, bands at 5 k-points) to 19 s (20 k-points, bands at 14 k-points) on 4 vCPUs (AMD EPYC), summing to 83 s.", "Our DFT code, HSE06 single point with band energies (20 atoms, 48 k-points, bands at 2 k-points): 2.0 min on 32 vCPUs (AMD EPYC).", "Our DFT code, r²SCAN DFPT Γ-point phonons, permittivity and Born charges with their ground state (20 atoms, 60 k-points, further k-points of its own for the field's response): 2.6 min on 16 vCPUs (AMD EPYC).", "pydefect, finite-size charge corrections, 13 runs: 2 to 3 s each on 4 vCPUs, summing to 32 s.", "Its runs, timed or not, include those on the perfect crystal, and the semilocal search for the defect's structures."]}}